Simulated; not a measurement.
{"formula": "Ba2CaNbO6", "space_group": "Fm-3m", "property": "relaxed structure and formation energy", "method": {"name": "r²SCAN", "program": "dft", "known_error": "On oxides and halides in our tests, it missed measured formation enthalpies by 0.07 eV per atom and volumes by 1% on average. Its competing phases and elements may have used any of our builds. Put on one zero, their energies agreed within 0.13 meV per atom in nine of ten, but about one magnetic run in fifty ended in another state."}, "notes": ["A learned potential took the relaxation's first steps, and DFT finished it. No distortion of lower symmetry was looked for, except any that an order of spins or orbitals brings, so the crystal may be unstable against one.", "The hull is built from a list of measured and predicted phases of these elements, in the same method. Most of those were relaxed by a learned potential and then loosely by DFT, which in a few left the potential's cell as it was.", "In our tests the cohesive energies of 22 transition metals missed by 0.4 eV per atom on average, and a compound carries its elements' errors in proportion.", "The states at the Fermi level are averaged over about 0.1 eV.", "The formation energy is relative to bcc Ba, fcc Ca, bcc Nb and O₂ molecules.", "Our list of phases has no other structure of this formula, so none was compared.", "The relaxed crystal is itself among the listed phases, one from the Materials Project.", "r²SCAN can give a metal moments that are too large, or that the real one lacks, and can choose the wrong order."], "caution": "Some of these results are doubtful; see the notes after them.", "structure": {"cell": {"a": 8.511}, "sites": [["Ba", "8c", 0.25, 0.25, 0.25], ["Ca", "4a", 0, 0, 0], ["Nb", "4b", 0.5, 0.5, 0.5], ["O", "24e", 0.267, 0, 0]], "relaxed_in": "r²SCAN", "before_relaxation": {"source": "a calculated one from the Materials Project", "space_group": "Fm-3m", "cell": {"a": 8.619}, "sites": [["Ba", "8c", 0.25, 0.25, 0.25], ["Ca", "4a", 0, 0, 0], ["Nb", "4b", 0.5, 0.5, 0.5], ["O", "24e", 0.2663, 0, 0]]}}, "values": {"formation_energy_eV_per_atom": -2.98, "energy_above_hull_meV_per_atom": 90, "cohesive_energy_eV_per_atom": 5.94, "band_gap_eV": 0.0, "states_at_fermi_level_per_eV_per_atom": 0.47, "unenhanced_sommerfeld_coefficient_mJ_per_K2_per_mol_of_atoms": 1.12, "density_g_per_cm3": 5.43, "volume_Å3_per_atom": 15.41, "magnetic_order": "ferromagnetic", "kind_of_order_is_decided_in_this_method": true, "net_moment_μB_per_formula_unit": 1.0, "dimensions_of_bonding": 3, "is_polar": false, "nearest_neighbours_Å": {"Nb–O": 1.98, "Ca–O": 2.27, "Ba–O": 3.01}, "neighbours": {"Ba": "12 O at 3.01 Å [BaO₁₂ cuboctahedron]", "Ca": "6 O at 2.27 Å [CaO₆ octahedron]", "Nb": "6 O at 1.98 Å [NbO₆ octahedron]", "O": "1 Nb at 1.98 Å, 1 Ca at 2.27 Å and 4 Ba at 3.01 Å"}, "shortest_distances_of_other_pairs_Å": {"Ba–Ca": 3.69, "Ba–Nb": 3.69}, "lowest_mixture_of_other_formulas": [{"formula": "Ba3CaNb2O9", "space_group": "P-3m1", "share_of_atoms": 0.75, "formation_energy_eV_per_atom": -3.247, "structure_is_from": "the Materials Project"}, {"formula": "BaO2", "space_group": "I4/mmm", "share_of_atoms": 0.15, "formation_energy_eV_per_atom": -2.087, "structure_is_from": "the Materials Project"}, {"formula": "CaO", "space_group": "Fm-3m", "share_of_atoms": 0.1, "formation_energy_eV_per_atom": -3.219, "structure_is_from": "the Materials Project"}], "energy_above_that_mixture_meV_per_atom": 90}, "notes_on_the_results": {"notes": ["Through its 12 O, Ba shares faces with 6 Ba, 4 Ca and 4 Nb, and corners with 12 Ba. Through its 6 O, Ca shares faces with 8 Ba, and corners with 6 Nb. Through its 6 O, Nb shares faces with 8 Ba, and corners with 6 Ca.", "The crystal's carriers and moments are those of holes in its anions' p bands. A functional without exact exchange spreads such holes too far, and so can a hybrid on the same symmetric structure. A real crystal would probably trap them, on single anions or in bonds between two, and not be a magnetic metal."]}, "run_times": {"relaxation_and_ground_state": ["The learned potential PET-MAD, first guess at the structure, which DFT may not use (10 atoms): 9 s on 4 vCPUs (AMD EPYC).", "r²SCAN single point, 10 runs: from 7 s (10 atoms, 6×6×6 k-mesh, light settings) to 58 s (20 atoms, 108 k-points, spin-polarised, light settings) on 4 vCPUs (Intel Xeon), summing to 3.9 min.", "r²SCAN single point, 2 runs (20 atoms, 108 k-points, spin-polarised, light settings): 7 to 25 s each on 16 vCPUs (Intel Xeon).", "r²SCAN relaxation (10 atoms, 6×6×6 k-mesh, spin-polarised, 5 steps): 11 s on 16 vCPUs (Intel Xeon).", "r²SCAN single point with band energies (10 atoms, 8×8×8 k-mesh, bands at 68 k-points, spin-polarised): 9 s on 16 vCPUs (Intel Xeon).", "r²SCAN single point with band energies (10 atoms, 8×8×8 k-mesh, bands at 12 k-points, spin-polarised): 18 s on 4 vCPUs (Intel Xeon).", "Together these used 31 vCPU-minutes."]}}